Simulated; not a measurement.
{"formula": "BaAcCrO4", "space_group": "I4mm", "property": "band gap", "method": {"name": "HSE06, without phonons or spin–orbit coupling, but for the values that name the coupling", "program": "dft", "known_error": "In our tests on 44 magnetic insulators of 3d metals, HSE06 missed the measured gap, mostly an edge of absorption, by 0.7 eV on average, and was usually too wide."}, "notes": ["Whether the gap is direct is judged in the zone of the magnetic cell, which is twice as large as the crystal's primitive cell and folds its bands.", "Excitations within a partly filled d shell can absorb light far below this gap.", "That is with the moments along c, and is only an estimate, since a magnet's band edges may be other states in the two methods.", "The remaining notes are on the crystal's structure and ground state.", "r²SCAN+U can choose the wrong magnetic order, or give one to a crystal that really has none."], "values": {"band_gap_eV": 3.88, "gap_type": "direct", "least_direct_gap_eV": 3.88, "band_gap_with_spin_orbit_eV": 3.9, "sizes_of_the_largest_moments_within_atomic_spheres_μB": {"Cr": 2.43}}, "structure": {"cell": {"a": 3.97, "c": 13.023}, "sites": [["Ba", "2a", 0, 0, 0], ["Cr", "2a", 0, 0, 0.3598], ["Ac", "2a", 0, 0, 0.7182], ["O", "2a", 0, 0, 0.2016], ["O", "2a", 0, 0, 0.5209], ["O", "4b", 0, 0.5, 0.3501]], "relaxed_in": "r²SCAN+U (U = 1 eV on Cr)", "starting_structure": "a calculated one from the Alexandria database"}, "ground_state": {"method": "r²SCAN+U", "program": "dft", "energy_above_hull_meV_per_atom": 0, "band_gap_eV": 2.75, "band_gap_with_spin_orbit_eV": 2.76, "magnetic_order": "antiferromagnetic"}, "notes_on_the_results": {"notes": ["The gap with spin–orbit coupling is HSE06's, plus the 0.02 eV that the coupling adds to the gap in r²SCAN+U on this structure."]}, "run_times": {"this_property": ["HSE06 single point with band energies (14 atoms, 36 k-points, bands at 4 k-points, spin-polarised): 53 s on 32 vCPUs (Intel Xeon)."]}}